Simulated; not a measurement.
{"formula": "Ba2ZnNpO6", "space_group": "Fm-3m", "property": "relaxed structure and formation energy", "method": {"name": "r²SCAN", "program": "dft", "known_error": "On compounds of Pa to Cm in our tests, with or without rVV10, it missed over 50 measured formation enthalpies by 0.07 to 0.08 eV per atom and 147 volumes by 2.2% on average."}, "notes": ["A learned potential took the relaxation's first steps, and DFT finished it. No distortion of lower symmetry was looked for, except any that an order of spins or orbitals brings, so the crystal may be unstable against one.", "The values with spin–orbit coupling rest on a further run, with no atom moved and the spins started along c. All the others leave it out. With Pa to Cm we haven't tested the coupling's effect on the formation energy against measurement, and it can differ much between functionals and between programs.", "The hull is built from a list of measured and predicted phases of these elements, in the same method. Most of those were relaxed by a learned potential and then loosely by DFT, which in a few left the potential's cell as it was.", "In our tests the cohesive energies of Th to Cm missed by up to 1 eV per atom.", "The formation energy is relative to bcc Ba, hcp Zn, α-Np and O₂ molecules.", "Our list of phases has no other structure of this formula, so none was compared.", "A partly filled 5f shell has several states in r²SCAN, and a calculation can end in one that is up to 0.1 eV per atom above the lowest, with another gap and another ranking of the magnetic orders.", "The moments on neptunium are the spins alone, without the orbital moment, which opposes the spin and is usually as large or larger. The real moments on neptunium, and their order, may be quite different, or they may vanish.", "Neptunium has no stable isotope, so this crystal is radioactive.", "Its gap is called direct or indirect in the zone of the magnetic cell, which is twice as large as the crystal's primitive cell and folds its bands. r²SCAN puts the filled 5f levels of neptunium too high and the empty ones too low, so the real gap may be much wider than r²SCAN's, as it was by 1.5 to 2 eV in our tests of three dioxides.", "With spin–orbit coupling a gap in r²SCAN is usually too narrow, so it needn't be nearer the real one than the gap without.", "r²SCAN can choose the wrong magnetic order, or give one to a crystal that really has none."], "values": {"formation_energy_eV_per_atom": -2.942, "energy_above_hull_meV_per_atom": 0, "cohesive_energy_eV_per_atom": 5.64, "band_gap_eV": 2.36, "gap_is_direct": true, "least_direct_gap_eV": 2.36, "density_g_per_cm3": 7.65, "volume_Å3_per_atom": 14.6, "magnetic_order": "antiferromagnetic", "kind_of_order_is_decided_in_this_method": true, "net_moment_μB_per_formula_unit": 0.0, "formation_energy_with_spin_orbit_eV_per_atom": -2.971, "band_gap_with_spin_orbit_eV": 1.95, "dimensions_of_bonding": 3, "is_polar": false, "nearest_neighbours_Å": {"Np–O": 2.06, "Zn–O": 2.12, "Ba–O": 2.96}, "neighbours": {"Ba": "12 O at 2.96 Å [BaO₁₂ cuboctahedron]", "Zn": "6 O at 2.12 Å [ZnO₆ octahedron]", "Np": "6 O at 2.06 Å [NpO₆ octahedron]", "O": "1 Np at 2.06 Å, 1 Zn at 2.12 Å and 4 Ba at 2.96 Å"}, "shortest_distances_of_other_pairs_Å": {"Ba–Zn": 3.62, "Ba–Np": 3.62}, "lowest_mixture_of_other_formulas": [{"formula": "Ba2NpO5", "space_group": "C2/c", "share_of_atoms": 0.8, "formation_energy_eV_per_atom": -3.254, "structure_is_from": "Alexandria"}, {"formula": "ZnO", "space_group": "P6_3mc", "share_of_atoms": 0.2, "formation_energy_eV_per_atom": -1.636, "structure_is_from": "the Materials Project"}], "energy_above_that_mixture_meV_per_atom": -11}, "structure": {"cell": {"a": 8.359}, "sites": [["Ba", "8c", 0.25, 0.25, 0.25], ["Zn", "4a", 0, 0, 0], ["Np", "4b", 0.5, 0.5, 0.5], ["O", "24e", 0.2531, 0, 0]], "relaxed_in": "r²SCAN", "before_relaxation": {"source": "a calculated one from the Alexandria database", "space_group": "Fm-3m", "cell": {"a": 8.46}, "sites": [["Ba", "8c", 0.25, 0.25, 0.25], ["Zn", "4a", 0, 0, 0], ["Np", "4b", 0.5, 0.5, 0.5], ["O", "24e", 0.2544, 0, 0]]}}, "notes_on_the_results": {"notes": ["Through its 12 O, Ba shares faces with 6 Ba, 4 Zn and 4 Np, and corners with 12 Ba. Through its 6 O, Zn shares faces with 8 Ba, and corners with 6 Np. Through its 6 O, Np shares faces with 8 Ba, and corners with 6 Zn.", "The relaxed crystal is itself among the listed phases, one built by analogy with a form of Ba₂ZnPuO₆."]}, "run_times": {"relaxation_and_ground_state": ["The learned potential PET-OMat, first guess at the structure, which DFT may not use (10 atoms): 11 s on 4 vCPUs (AMD EPYC).", "r²SCAN single point, 8 runs: from 2 s (10 atoms, 4×4×4 k-mesh, light settings) to 11 s (10 atoms, 4×4×4 k-mesh, spin-polarised) on 4 vCPUs (AMD EPYC), summing to 65 s.", "r²SCAN single point, 3 runs (20 atoms, spin-polarised): from 16 s (32 k-points, light settings) to 23 s (216 k-points) on 16 vCPUs, summing to 61 s.", "r²SCAN relaxation (10 atoms, 4×4×4 k-mesh, spin-polarised, 5 steps): 16 s on 4 vCPUs (AMD EPYC).", "r²SCAN single point with band energies, 3 runs (20 atoms, 216 k-points, spin-polarised): from 36 s (bands at 23 k-points) to 53 s (bands at 65 k-points) on 16 vCPUs (Intel Xeon), summing to 2.1 min.", "r²SCAN single point with band energies (20 atoms, 36 k-points, bands at 11 k-points, spin-polarised): 33 s on 4 vCPUs (AMD EPYC).", "r²SCAN+SOC single point with band energies, 2 runs (20 atoms, 36 k-points): 2.4 min (bands at 11 k-points) and 2.5 min (with a search for the band edges over many further k-points) on 16 vCPUs.", "Together these used 2.3 vCPU-hours."]}}